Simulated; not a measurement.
{"formula": "DyCo3B2", "space_group": "P6/mmm", "property": "phonon spectrum", "method": {"name": "harmonic phonons by finite displacements in r²SCAN", "program": "Our DFT code for the forces and phonopy 4.13 for the interpolation, with our own scripts for the force constants and sums", "known_error": "In our tests on crystals that r²SCAN makes magnetic metals, the highest optical frequency at Γ, without any longitudinal shift, was typically 4% from the measured one and at worst 19% (12 crystals), but it gave a stable ferromagnet (hcp Co) a large imaginary mode in two programs."}, "notes": ["The force constants are from frozen waves at 12 distinct wavevectors, on a superlattice that is at least 11 Å across.", "Its magnetic state has less symmetry than its space group, as has any distortion that comes with it, which can split modes, and where it makes two kinds of one named point, the softer is listed.", "The electrons are smeared by 0.15 eV, which weakens any anomaly that comes from the Fermi surface.", "The sums over the modes are given whether or not the crystal survives to each temperature, and leave out anharmonicity, thermal expansion, the electrons' part and the spins' part.", "The sums also lack the part of the 4f electrons that are held in the core.", "The k-points can move a metal's low modes far: in our tests a denser mesh raised one by half in one metal, and made a large imaginary one real in another.", "The spectrum is that of this magnetic state, and weak moments that the real metal lacks could hide an instability.", "An instability that the Fermi surface causes between the calculated wavevectors could be missed, as could a weak one to a uniform strain.", "The Debye temperature is that of a Debye spectrum with the same mean frequency, and can lie far from the usual one, which rests on the sound waves.", "The dispersion's lines are in the reciprocal axes of the conventional cell, and run from Γ up to the wave that doubles the primitive cell. A point with * is interpolated, which is least sure for the lowest branches, and can make a real mode imaginary. The moments make some equivalent directions unlike. Each line is only one of those, and its indices don't say which.", "Our tests of these vibrations against measurement had no crystal with a partly filled 4f shell in the core.", "The remaining notes are on the crystal's structure and ground state.", "Dy is calculated as trivalent, with its 4f electrons held in the core, so their moment and levels are left out. Its PAW file is pslibrary's, regenerated with an added f projector that was set by agreement with VASP.", "r²SCAN puts the magnetic metals Cr, Fe and Co too low in energy beside many of their compounds, so one that has been made can seem unstable, most of all where that element is among its competing phases.", "r²SCAN can give a metal moments that are too large, or that the real one lacks, and can choose the wrong order."], "values": {"has_imaginary_modes": false, "highest_frequency_cm-1": 648, "optical_frequencies_at_gamma_cm-1": [141, 148, 149, 191, 216, 217, 281, 281, 380, 424, 428, 547, 561, 563, 607], "frequencies_at_zone_boundary_cm-1": {"L": [80, 89, 160, 178, 188, 205, 217, 241, 247, 284, 295, 320, 467, 474, 482, 488, 623, 636], "A": [95, 95, 157, 160, 189, 192, 193, 217, 238, 307, 307, 320, 464, 471, 480, 481, 616, 645], "M": [99, 101, 128, 139, 159, 197, 209, 215, 226, 253, 279, 338, 434, 502, 515, 551, 560, 581]}, "dispersion_cm-1": {"(ζ, 0, 0)": {"ζ = 0": [0, 0, 0, 141, 148, 149, 191, 216, 217, 281, 281, 380, 424, 428, 547, 561, 563, 607], "ζ = 1/8*": [37, 38, 61, 142, 149, 155, 192, 214, 215, 278, 281, 375, 429, 435, 548, 558, 562, 604], "ζ = 1/4": [70, 70, 105, 146, 149, 177, 197, 210, 213, 269, 280, 363, 432, 459, 547, 551, 559, 597], "ζ = 3/8*": [92, 92, 123, 143, 153, 202, 208, 209, 210, 258, 279, 347, 434, 485, 531, 554, 556, 587], "ζ = 1/2": [99, 101, 128, 139, 159, 197, 209, 215, 226, 253, 279, 338, 434, 502, 515, 551, 560, 581]}, "(ζ, ζ, 0)": {"ζ = 0": [0, 0, 0, 141, 148, 149, 191, 216, 217, 281, 281, 380, 424, 428, 547, 561, 563, 607], "ζ = 1/6*": [78, 78, 113, 148, 158, 172, 206, 207, 212, 263, 284, 357, 433, 465, 545, 552, 555, 593], "ζ = 1/4*": [97, 102, 122, 162, 175, 182, 195, 208, 231, 239, 295, 336, 434, 495, 531, 544, 560, 581], "ζ = 1/3*": [101, 115, 116, 180, 181, 191, 193, 206, 212, 240, 315, 315, 433, 518, 520, 535, 569, 570], "ζ = 1/2": [99, 103, 128, 139, 160, 196, 208, 216, 225, 252, 280, 338, 432, 504, 514, 551, 559, 580]}, "(0, 0, ζ)": {"ζ = 0": [0, 0, 0, 141, 148, 149, 191, 216, 217, 281, 281, 380, 424, 428, 547, 561, 563, 607], "ζ = 1/8*": [52, 53, 79, 152, 152, 157, 192, 209, 209, 284, 285, 371, 432, 437, 547, 549, 572, 607], "ζ = 1/4*": [84, 84, 140, 164, 166, 190, 191, 192, 199, 292, 294, 349, 448, 456, 517, 519, 609, 616], "ζ = 3/8*": [93, 94, 168, 170, 177, 184, 184, 211, 224, 302, 303, 328, 461, 468, 490, 491, 614, 641], "ζ = 1/2": [95, 95, 157, 160, 189, 192, 193, 217, 238, 307, 307, 320, 464, 471, 480, 481, 616, 645]}}, "density_of_states": {"bin_width_cm-1": 40, "percent_of_modes": [0, 1, 11, 7, 16, 13, 5, 8, 5, 0, 2, 7, 9, 4, 3, 7, 1]}, "mean_frequency_cm-1": 309, "mean_frequency_by_element_cm-1": {"Dy": 119, "Co": 238, "B": 509}, "debye_temperature_of_the_mean_frequency_K": 592, "widest_gap_cm-1": 44, "branch_groups": [{"branches": 12, "range_cm-1": [0, 380], "kinetic_energy_percent": {"Co": 72, "Dy": 25}}, {"branches": 6, "range_cm-1": [424, 648], "kinetic_energy_percent": {"B": 94}}], "zero_point_energy_meV_per_atom": 57.4, "vibrational_free_energy_meV_per_atom": {"50 K": 57, "100 K": 56, "200 K": 45, "298 K": 27, "600 K": -68, "1000 K": -250}, "vibrational_entropy_J_per_K_mol_atoms": {"50 K": 1.2, "100 K": 5.4, "200 K": 14.4, "298 K": 21.8, "600 K": 37.3, "1000 K": 49.6}, "isochoric_heat_capacity_J_per_K_mol_atoms": {"50 K": 3.2, "100 K": 9.3, "200 K": 16.7, "298 K": 20.3, "600 K": 23.6, "1000 K": 24.4}, "isochoric_specific_heat_at_298_K_J_per_g_K": 0.337, "mean_on_site_force_constant_N_per_m": {"Dy": 151, "Co": 222, "B": 171}, "rms_displacement_along_one_axis_at_298_K_Å": {"Dy": 0.065, "Co": 0.058, "B": 0.07}, "rms_displacement_along_one_axis_at_0_K_Å": {"Dy": 0.031, "Co": 0.037, "B": 0.058}, "rms_displacement_by_axis_at_298_K_Å": {"Dy": {"c": 0.053, "perpendicular to c": 0.07}, "Co": {"c": 0.066, "perpendicular to c": 0.054}, "B": {"c": 0.064, "perpendicular to c": 0.072}}}, "structure": {"cell": {"a": 5.022, "c": 2.936}, "sites": [["Dy", "1a", 0, 0, 0], ["Co", "3g", 0.5, 0, 0.5], ["B", "2c", "1/3", "2/3", 0]], "relaxed_in": "r²SCAN", "starting_structure": "a measured one from the Crystallography Open Database"}, "ground_state": {"method": "r²SCAN", "program": "our DFT code", "energy_above_hull_meV_per_atom": 20, "magnetic_order_without_4f_moments": "antiferromagnetic"}, "notes_on_the_results": {"notes": ["The zone's boundary is listed only where a wave doubles the cell. The softest mode there has 95% of its kinetic energy on Dy, and moves the atoms mostly perpendicular to c. Dy moves furthest.", "The forces are those of its calculated antiferromagnetic order at 0 K."]}, "run_times": {"this_property": ["Our DFT code, r²SCAN single point, 108 runs (spin-polarised): from 39 s (12 atoms, 768 k-points) to 21 min (48 atoms, 192 k-points) on 16 vCPUs (Intel Xeon), summing to 9.3 h.", "phonopy, phonon spectrum and thermal properties from given force constants (6 atoms): 2 s on 4 vCPUs (AMD EPYC).", "phonopy, phonon density of states from given force constants (6 atoms): 1 s on 4 vCPUs (AMD EPYC).", "phonopy, phonon dispersion from given force constants (6 atoms): 1 s on 4 vCPUs (AMD EPYC).", "Together these used 148 vCPU-hours."]}}